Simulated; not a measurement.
{"formula": "RhGeS", "space_group": "P2_1", "property": "large polarons", "method": {"name": "r²SCAN, by Fröhlich's model and Feynman's solution of it, from the band masses, the Born charges and the vibrations at Γ", "program": "dft", "known_error": "In our tests on six simple semiconductors and halides, the electrons' coupling lay within 20% of the value that follows from measurements in five (listed by Devreese, arXiv:cond-mat/0004497) and was half of it in CuCl (whose measured phonon we took from memory), and holes, edges of d or f bands and compounds of Pb, Bi or Po weren't tested."}, "notes": ["Masses are in electron masses, at the polar phonons' energy from each band edge, and α is the Fröhlich coupling. The model leaves out short-range forces, which can trap a carrier whatever its α.", "Here k is in the reciprocal vectors of the cell that is given."], "caution": "Some of these results are doubtful; see the notes after them.", "structure": {"cell": {"a": 5.976, "b": 5.961, "c": 6.061, "beta": 113.91}, "sites": [["Ge", "2a", 0.1545, 0, 0.1185], ["Ge", "2a", 0.3396, 0.4964, 0.4335], ["Rh", "2a", 0.2621, 0.1305, 0.5487], ["Rh", "2a", 0.2852, 0.6296, 0.0349], ["S", "2a", 0.1532, 0.7449, 0.6224], ["S", "2a", 0.3355, 0.2502, 0.9365]], "relaxed_in": "r²SCAN", "starting_structure": "a guess, made by putting other elements into a known structure and scaling its cell"}, "values": {"electron_frohlich_coupling": 0.337, "electron_polaron_binding_meV": 9.5, "electron_polaron_mass_m_e": 1.2, "hole_frohlich_coupling": 0.204, "hole_polaron_binding_meV": 5.8, "hole_polaron_mass_m_e": 0.54, "mean_longitudinal_polar_phonon_meV": 28}, "ground_state": {"method": "r²SCAN", "program": "dft", "energy_above_hull_meV_per_atom": 16, "magnetic_order": "none"}, "notes_on_the_results": {"notes": ["ε∞ is 20.80 and ε₀ is 27.8, and 1/ε∞ − 1/ε₀, as a mean over directions, is 0.0121. The longitudinal polar modes that screen most lie between 19 and 40 meV.", "Electrons, at the zone-boundary point k = (0, 0, 0.5): the conductivity mass is 1.1, and α uses ⟨√m⟩² = 1.5. Summed over the polar modes, α is 0.34, and with a mean phonon of 28 meV the length √(ħ/2mω) is 9.5 Å. The polaron is bound by 9.5 meV, and its mass is 1.2. With the band's anisotropy, the coupling is taken to add to the polaron's mass as α = 0.44 would in a round band. By direction and band, the masses run from about 0.47 to 3.9 or more, so one mass stands for them only roughly. Another valley at Γ, 0.08 eV further from the gap, is left out.", "Holes, at a point near k = (0.5, 0.36, 0): the conductivity mass is 0.52, and α uses ⟨√m⟩² = 0.59. Summed over the polar modes, α is 0.20, and with a mean phonon of 28 meV the length √(ħ/2mω) is 15.0 Å. The polaron is bound by 5.8 meV, and its mass is 0.54. With the band's anisotropy, the coupling is taken to add to the polaron's mass as α = 0.25 would in a round band. By direction and band, the masses run from about 0.28 to 1.6 or more, so one mass stands for them only roughly. Another valley at a point near k = (0.41, 0, 0.11), 0.06 eV further from the gap, is left out.", "With so narrow a calculated gap, ε∞ and a light band's mass can be far off, and the polarons' values with them.", "The remaining notes are on the crystal's structure and ground state.", "The crystal lies 16 meV per atom above another structure of this formula, one built by analogy in space group Pbca.", "At its size, the gap in r²SCAN is typically 20 to 40% too narrow, by our tests, and can be under half the real one."]}, "run_times": {"this_property": ["r²SCAN DFPT Γ-point phonons, permittivity and Born charges with their ground state (12 atoms, 192 k-points, further k-points of its own for the field's response): 3.9 min on 16 vCPUs (Intel Xeon).", "r²SCAN single point with band energies, 3 runs (12 atoms, 120 k-points): from 7 s (bands at 55 k-points) to 27 s (bands at 197 k-points) on 16 vCPUs, summing to 43 s.", "r²SCAN single point with band energies, 6 runs (12 atoms, 120 k-points): from 8 s (bands at 5 k-points) to 13 s (bands at 40 k-points) on 4 vCPUs (AMD EPYC), summing to 54 s.", "Together these used 78 vCPU-minutes."]}}